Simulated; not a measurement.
{"formula": "CuGa3As2Se2", "space_group": "P-4m2", "property": "orbital make-up of the electronic states", "method": {"name": "r²SCAN, with Löwdin's projections of the states", "program": "our DFT code", "known_error": "In our tests on 61 crystals, our DFT code and VASP agreed within 0.05 eV on a centre and 1 point on a share nine times in ten, but another choice of orbitals often changes a share by 10 to 60% of itself, and typically moves a centre by 0.1 eV, or by 0.3 for an early metal's d and 0.7 for a metal's p."}, "notes": ["Our DFT code projects the states on free atoms' orbitals, made orthogonal by Löwdin's method, and our own script averages over energy, so counts and shares are approximate.", "A shell's centre is the mean energy of the middle 80% of its filled states, over all its element's atoms, and its marks are the means around their 10% and 90% points. Its count includes its share of the bonds, so a formally empty shell has one too.", "Energies are from the valence-band top, and states are counted down to −12 eV, or −17 for Ga 4s, Ga 4p, As 4s, As 4p and Se 4p. A shell may have gaps between its marks, so its centre is a mean and needn't be a level. Weight in a distant band can pull a mark far out, and the centre too.", "The shares of the highest filled and the lowest empty state are means over any states that are degenerate with them. Those within 0.3 eV can differ, since a flatter band nearby can outweigh that state.", "The rest of the states lies in shells that aren't named, such as most elements' outer s, or in no orbital, as between the atoms. Most metals' empty p shells aren't projected on, so their neighbours' counts and shares take in part of that weight.", "These states are calculated without spin–orbit coupling, which would split Se 4p.", "The remaining notes are on the crystal's structure and ground state.", "r²SCAN puts Cu's and Ag's filled d levels too high, so such a compound's gap is typically 0.6 to 1.1 eV too narrow, and can close."], "caution": "Some of these results are doubtful; see the notes after them.", "structure": {"cell": {"a": 3.976, "c": 11.281}, "sites": [["Cu", "1a", 0, 0, 0], ["Ga", "1d", 0, 0, 0.5], ["Ga", "2f", 0.5, 0.5, 0.2484], ["As", "2g", 0, 0.5, 0.3737], ["Se", "2g", 0, 0.5, 0.8801]], "relaxed_in": "r²SCAN", "starting_structure": "a calculated one, made by putting other elements into a structure from the Materials Project or the Crystallography Open Database and relaxing it with the learned potential PET-OMat"}, "values": {"filled_shells": {"Cu 3d": {"electrons_per_atom": 9.8, "centre_eV": -1.81, "lower_mark_eV": -3.6, "upper_mark_eV": -0.7}, "Ga 4s": {"electrons_per_atom": 1.1, "centre_eV": -7.6, "lower_mark_eV": -13.0, "upper_mark_eV": -4.1}, "Ga 4p": {"electrons_per_atom": 1.8, "centre_eV": null, "lower_mark_eV": null, "upper_mark_eV": -2.0}, "As 4s": {"electrons_per_atom": 1.4, "centre_eV": -11.59, "lower_mark_eV": -13.3, "upper_mark_eV": -7.1}, "As 4p": {"electrons_per_atom": 3.6, "centre_eV": -3.68, "lower_mark_eV": -7.2, "upper_mark_eV": -1.7}, "Se 4p": {"electrons_per_atom": 4.6, "centre_eV": -3.82, "lower_mark_eV": -6.3, "upper_mark_eV": -1.0}}, "shares_within_0.3_eV_of_the_valence_band_top_percent": {"Cu 3d": 43, "Se 4p": 39, "As 4p": 12, "Ga 4p": 3, "the rest": 2}, "shares_within_0.3_eV_of_the_conduction_band_bottom_percent": {"Ga 4s": 42, "Se 4p": 13, "As 4s": 11, "Ga 4p": 6, "As 4p": 4, "Cu 3d": 4, "the rest": 20}, "shares_of_the_highest_filled_state_percent": {"Se 4p": 40, "Cu 3d": 38, "As 4p": 18, "Ga 4p": 1, "the rest": 2}, "shares_of_the_lowest_empty_state_percent": {"Ga 4s": 47, "As 4s": 13, "Se 4p": 8, "Ga 4p": 5, "Cu 3d": 2, "the rest": 24}}, "ground_state": {"method": "r²SCAN", "program": "our DFT code", "energy_above_hull_meV_per_atom": 9, "magnetic_order": "none"}, "notes_on_the_results": {"notes": ["Part of Ga 4p lies far down, among the s bands, which pull its lower mark down to −12.9 eV, and can pull its centre too, which comes out at −5.45 eV, so neither is given as a value.", "At the conduction-band bottom the band is so light that few k-points lie near it, so the shares within 0.3 eV of it may be off by 10 points."]}, "run_times": {"this_property": ["Our DFT code, r²SCAN single point with density of states (8 atoms, 192 k-points, 980-point k-mesh for the density of states): 9 s on 16 vCPUs (AMD EPYC)."]}}